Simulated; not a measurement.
{"formula": "ScRh4B4", "space_group": "P4_2/nmc", "property": "relaxed structure and formation energy", "method": {"name": "r²SCAN", "program": "dft", "known_error": "On alloys and other crystals with few anions or none in our tests, it missed measured formation enthalpies by 0.05 eV per atom and volumes by 1.5% on average. Its competing phases and elements may have used any of our builds. Put on one zero, their energies agreed within 0.13 meV per atom in nine of ten, but about one magnetic run in fifty ended in another state."}, "notes": ["A learned potential took the relaxation's first steps, and DFT finished it. No distortion of lower symmetry was looked for, except any that an order of spins or orbitals brings, so the crystal may be unstable against one.", "The hull is built from a list of measured and predicted phases of these elements, in the same method. Most of those were relaxed by a learned potential and then loosely by DFT, which in a few left the potential's cell as it was.", "In our tests the cohesive energies of 22 transition metals missed by 0.4 eV per atom on average, and a compound carries its elements' errors in proportion.", "The states at the Fermi level are averaged over about 0.1 eV.", "The formation energy is relative to hcp Sc (ferromagnetic in r²SCAN, unlike the real metal; the moments lower that metal by about 40 meV per Sc atom), fcc Rh and α-rhombohedral B.", "Our list of phases has no other structure of this formula, so none was compared."], "values": {"formation_energy_eV_per_atom": -0.587, "energy_above_hull_meV_per_atom": 40, "cohesive_energy_eV_per_atom": 6.2, "band_gap_eV": 0.0, "states_at_fermi_level_per_eV_per_atom": 0.48, "unenhanced_sommerfeld_coefficient_mJ_per_K2_per_mol_of_atoms": 1.12, "density_g_per_cm3": 8.21, "volume_Å3_per_atom": 11.23, "magnetic_order": "none", "dimensions_of_bonding": 3, "is_polar": false, "nearest_neighbours_Å": {"B–B": 1.8, "Rh–B": 2.17, "Sc–Rh": 2.87}, "neighbours": {"Sc": "12 Rh (4 at 2.87 and 8 at 3.14 Å) and 12 B (8 at 2.98 and 4 at 3.11 Å)", "Rh": "5 B (2 at 2.17 and 3 at 2.19 Å), 6 Rh at 2.62 to 3.02 Å and 3 Sc (1 at 2.87 and 2 at 3.14 Å)", "B": "1 B at 1.80 Å, 5 Rh (2 at 2.17 and 3 at 2.19 Å) and 3 Sc (2 at 2.98 and 1 at 3.11 Å)"}, "lowest_mixture_of_other_formulas": [{"formula": "RhB", "space_group": "P6_3/mmc", "share_of_atoms": 0.469, "formation_energy_eV_per_atom": -0.435, "structure_is_from": "the Materials Project"}, {"formula": "ScRh3B", "space_group": "Pm-3m", "share_of_atoms": 0.309, "formation_energy_eV_per_atom": -0.801, "structure_is_from": "the Materials Project"}, {"formula": "Sc2RhB6", "space_group": "Pbam", "share_of_atoms": 0.222, "formation_energy_eV_per_atom": -0.787, "structure_is_from": "the Materials Project"}], "energy_above_that_mixture_meV_per_atom": 40}, "structure": {"origin_choice": 2, "cell": {"a": 5.268, "c": 7.286}, "sites": [["Sc", "2a", 0.75, 0.25, 0.75], ["Rh", "8g", 0.25, 0.5016, 0.6009], ["B", "8g", 0.25, 0.0793, 0.8962]], "relaxed_in": "r²SCAN", "before_relaxation": {"source": "a calculated one from the Alexandria database", "space_group": "P4_2/nmc", "origin_choice": 2, "cell": {"a": 5.299, "c": 7.344}, "sites": [["Sc", "2a", 0.75, 0.25, 0.75], ["Rh", "8g", 0.25, 0.5016, 0.6012], ["B", "8g", 0.25, 0.0807, 0.8956]]}}, "notes_on_the_results": {"notes": ["The relaxed crystal is itself among the listed phases, one built by analogy.", "No lower state came from starting with parallel spins."]}, "run_times": {"relaxation_and_ground_state": ["The learned potential PET-MAD, first guess at the structure, which DFT may not use (18 atoms): 13 s on 4 vCPUs (AMD EPYC).", "r²SCAN single point, 4 runs (18 atoms): from 7 s (150 k-points, light settings) to 15 s (150 k-points, spin-polarised, light settings) on 4 vCPUs (AMD EPYC), summing to 48 s.", "r²SCAN single point (18 atoms, 490 k-points): 8 s on 16 vCPUs (AMD EPYC).", "r²SCAN relaxation (18 atoms, 245 k-points, 5 steps): 8 s on 16 vCPUs (AMD EPYC).", "r²SCAN single point with band energies (18 atoms, 216 k-points, bands at 123 k-points): 8 s on 16 vCPUs (AMD EPYC).", "Together these used 10 vCPU-minutes."]}}